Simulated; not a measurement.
{"formula": "CsScUS5", "space_group": "Cmcm", "property": "refractive index and optical absorption", "method": {"name": "r²SCAN+rVV10 by independent particles, moved to HSE06's gap, without excitons, local fields, phonons or spin–orbit coupling", "program": "dft", "known_error": "In our test on PbTe, whose gap spin–orbit coupling nearly closes, this method falsely made it a solar cell of 28% efficiency."}, "notes": ["Spin–orbit coupling, which is left out, splits a partly filled f shell, and may change the gap and this spectrum markedly.", "The onsets share the error of HSE06's gap. We have no test on such magnets, and in our tests on four magnetic dioxides of actinides HSE06 missed the measured gap by 0.3 eV on average.", "The remaining notes are on the crystal's structure and ground state.", "A partly filled 5f shell has several states in r²SCAN, and a calculation can end in one that is up to 0.1 eV per atom above the lowest, with another gap and another ranking of the magnetic orders.", "The ground state's moments on uranium are the spins alone, without the orbital moments that spin–orbit coupling brings. The real moments on uranium, and their order, may be quite different, or they may vanish.", "r²SCAN puts the filled 5f levels of uranium too high and the empty ones too low, so the real gap may be much wider than r²SCAN's.", "With spin–orbit coupling a gap in r²SCAN+rVV10 is usually too narrow, so it needn't be nearer the real one than the gap without.", "r²SCAN+rVV10 can choose the wrong magnetic order, or give one to a crystal that really has none."], "caution": "Some of these results are doubtful; see the notes after them.", "values": {"refractive_index_at_long_wavelengths": 2.31, "electronic_permittivity": 5.32, "refractive_index_at_589_nm": 2.46, "refractive_index_at_589_nm_by_polarisation": {"along a": 2.63, "along b": 2.3, "along c": 2.44}, "birefringence_at_long_wavelengths": 0.183, "birefringence_at_589_nm": 0.325, "abbe_number": null, "onset_of_direct_absorption_at_1_per_μm_eV": 2.52, "onset_above_band_gap_eV": 0.14, "onset_of_direct_absorption_at_10_per_μm_eV": 2.72, "direct_absorption_at_589_nm_per_μm": 0, "efficiency_of_an_ideal_solar_cell_0.5_μm_thick_by_direct_absorption_percent": 11.9}, "structure": {"cell": {"a": 3.883, "b": 20.915, "c": 10.113}, "sites": [["Cs", "4c", 0, 0.1619, 0.25], ["Sc", "4a", 0, 0, 0], ["U", "4c", 0, 0.3837, 0.25], ["S", "4c", 0, 0.9777, 0.25], ["S", "8f", 0, 0.1995, 0.6468], ["S", "8f", 0, 0.4177, 0.5153]], "relaxed_in": "r²SCAN+rVV10", "starting_structure": "a calculated one, made by putting other elements into a structure from the Materials Project or the Crystallography Open Database and relaxing it with the learned potential PET-OMat"}, "ground_state": {"method": "r²SCAN+rVV10", "program": "dft", "energy_above_hull_meV_per_atom": 0, "magnetic_order": "antiferromagnetic"}, "notes_on_the_results": {"notes": ["Spin–orbit coupling takes much of r²SCAN+rVV10's gap, so this spectrum, which lacks it, may be far from the real one.", "Every transition is moved up by 1.69 eV, which makes the least direct gap 2.43 eV, as in HSE06. The band gap in HSE06 is 2.38 eV, and without phonons nothing is absorbed between the two.", "The transition across r²SCAN+rVV10's least direct gap is forbidden or nearly so: its Kane energy 2|p|²/m is under 0.01 eV. The first transition at that point whose mean Kane energy is 1 eV or more lies 2.63 eV higher.", "Some polarisation reaches 1 per μm at 2.50 eV, and each has done so by 2.68 eV. But they don't all reach it at once until 3.22 eV. By axis, it is first reached at 2.50 eV along a, 2.59 eV along b and 2.54 eV along c.", "Up to 9 eV, the mean ε₂, smoothed by 0.1 eV, has peaks of 1.8 at 2.8 eV, 5.5 at 5.0 eV and 5.2 at 7.1 eV.", "The mean index rises by 0.3020 from 656 to 486 nm, for an Abbe number of 4.8, which doesn't count, since the crystal absorbs at or near those wavelengths.", "Sunlight (AM1.5G) offers 7.7 mA/cm² above the band gap of 2.38 eV, of which a film 500 nm thick on a mirror, with no reflection at its front, absorbs 6.2. With only the radiative loss of a perfect absorber with that gap, a film's efficiency would be 11.9%. That is as uncertain as the absorption near the edge.", "The shift exceeds the gap that it corrects, so the strength of the absorption near the edge is uncertain. Where that absorption is strong, the index is uncertain too, even at long wavelengths. In a magnet one shift for all transitions is crude, and those within an ion's own shell, which colour many such crystals, are missing. Local fields, which are strong in a molecule or a molecular ion, would lower the index most along its bonds, and can halve the birefringence. With uranium, spin–orbit coupling could lower the edge by anything from almost nothing to about 1.2 eV, and no value from this spectrum is corrected for that. If p, d or f levels of uranium form a band edge, spin–orbit coupling mixes them, which can brighten a weak or forbidden transition, though not one that parity forbids, and can shrink the spread between polarisations. r²SCAN+rVV10 misplaces the f levels of uranium, so the transitions from or to them are unreliable.", "The order of its spins splits polarisations that the given structure makes alike, so the spread of the onsets is unsure, and the birefringence may owe something to that order."]}, "run_times": {"this_property": ["HSE06 single point with band energies, 2 runs (32 atoms, 12 k-points, bands at 3 k-points, spin-polarised): 14 to 36 min each on 32 vCPUs (Intel Xeon).", "PBEsol+U single point, 2 runs (32 atoms, 5 k-points, spin-polarised): 48 s to 3.5 min each on 4 vCPUs (Intel Xeon).", "PBEsol+U single point (32 atoms, 5 k-points, spin-polarised): 5.4 min on 16 vCPUs (Intel Xeon).", "PBEsol+U search for the lowest filling of the orbitals (32 atoms, 5 k-points, spin-polarised, light settings): 5.5 min on 4 vCPUs (Intel Xeon).", "r²SCAN+rVV10 single point with independent-particle optics, with its SCF unconverged, 2 runs (32 atoms, 80 k-points, spin-polarised): 6.7 min (216 empty bands) and 13 min (1 k-point for the optics, 116 empty bands) on 16 vCPUs.", "r²SCAN+rVV10 single point with independent-particle optics, 2 runs (32 atoms, 80 k-points, spin-polarised): 17 min (1 k-point for the optics, 116 empty bands) and 89 min (216 empty bands, k·p interpolation between the k-points) on 32 vCPUs (Intel Xeon).", "Together these used 90 vCPU-hours."]}}